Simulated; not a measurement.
{"formula": "Mg3Mn2O8", "space_group": "Cmce", "property": "orbital make-up of the electronic states", "method": {"name": "r²SCAN+U (U = 1.7 eV on Mn), with Löwdin's projections of the states", "program": "our DFT code", "known_error": "In our tests on eleven compounds of Cr to Ni, VASP's U, which acts on other orbitals than our DFT code's, gave the d states 1 to 9 points more of the valence edge, in one made the lowest empty state another band's, and moved the d states' centre up by up to 0.4 eV and the anion's p down by up to 0.6 in the five where those were compared, while another choice of orbitals often changes a share by 10 to 60% of itself."}, "notes": ["Our DFT code projects the states on free atoms' orbitals, made orthogonal by Löwdin's method, and our own script averages over energy, so counts and shares are approximate.", "A shell's centre is the mean energy of the middle 80% of its filled states, over all its element's atoms, and its marks are the means around their 10% and 90% points. Its count includes its share of the bonds, so a formally empty shell has one too.", "What a shell has below the lowest energy that is counted, as in the 2s bands of N, O and F, is left out, so its count can be short.", "Energies are from the valence-band top, and states are counted down to −12 eV. A shell may have gaps between its marks, so its centre is a mean and needn't be a level. Weight in a distant band can pull a mark far out, and the centre too.", "The U lowers the filled states of the shell that it acts on and raises the empty ones, so these figures depend on its size.", "The shares of the highest filled and the lowest empty state are means over any states that are degenerate with them. Those within 0.3 eV can differ, since a flatter band nearby can outweigh that state.", "The rest of the states lies in shells that aren't named, such as most elements' outer s, or in no orbital, as between the atoms. Most metals' empty p shells aren't projected on, so their neighbours' counts and shares take in part of that weight.", "The remaining notes are on the crystal's structure and ground state.", "In our tests on oxides, the gap in r²SCAN with a U missed measured ones by 0.5 eV on average, and was about as often too wide as too narrow.", "r²SCAN+U can choose the wrong magnetic order, or give one to a crystal that really has none."], "caution": "The crystal's structure or ground state is in some doubt; see the notes after the results.", "values": {"filled_shells": {"Mn 3d": {"electrons_per_atom": 4.8, "centre_eV": -4.58, "lower_mark_eV": -6.0, "upper_mark_eV": -1.0}, "O 2p": {"electrons_per_atom": 5.1, "centre_eV": -3.25, "lower_mark_eV": -5.5, "upper_mark_eV": -1.2}}, "shares_within_0.3_eV_of_the_valence_band_top_percent": {"O 2p": 72, "Mn 3d": 26, "the rest": 2}, "shares_within_0.3_eV_of_the_conduction_band_bottom_percent": {"Mn 3d": 56, "O 2p": 35, "the rest": 9}, "shares_of_the_highest_filled_state_percent": {"O 2p": 75, "Mn 3d": 24, "the rest": 1}, "shares_of_the_lowest_empty_state_percent": {"Mn 3d": 58, "O 2p": 32, "the rest": 9}}, "structure": {"cell": {"a": 6.03, "b": 11.301, "c": 8.221}, "sites": [["Mg", "4a", 0, 0, 0], ["Mg", "8e", 0.25, 0.1367, 0.25], ["Mn", "8f", 0, 0.12, 0.6202], ["O", "8f", 0, 0.0039, 0.2472], ["O", "8f", 0, 0.2467, 0.7281], ["O", "16g", 0.2278, 0.1187, 0.5029]], "relaxed_in": "r²SCAN+U (U = 1.7 eV on Mn)", "starting_structure": "a guess, made by putting other elements into another crystal's structure, and relaxing or resizing it with learned potentials"}, "ground_state": {"method": "r²SCAN+U", "program": "our DFT code", "energy_above_hull_meV_per_atom": 205, "magnetic_order": "antiferromagnetic"}, "notes_on_the_results": {"notes": ["The remaining notes are on the crystal's structure and ground state.", "The electrons with a U may settle in several states, and this is the lowest that a search found in this cell."]}, "run_times": {"this_property": ["Our DFT code, r²SCAN+U single point with density of states (52 atoms, 36 k-points, 315-point k-mesh for the density of states, spin-polarised): 3.6 min on 16 vCPUs (AMD EPYC)."]}}